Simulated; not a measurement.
{"series": "Guests making the same hops into vacancies of amorphous Ti₄₇N₃₃O₂₀, in which only the guest changes", "guest": "Sb", "host": "amorphous Ti₄₇N₃₃O₂₀", "what": "One Sb atom on a site of Ti, hopping into a vacancy of that site's element beside it. A real glass needn't diffuse by vacancies, which can close up, above all when it's warm.", "method": "Plane-wave PAW DFT in our DFT code, in neutral cells at the host's own lattice, with a Gaussian smearing of 0.1 eV and no vibrational terms. r²SCAN relaxed the atoms to about 0.025 eV/Å, and ran climbing-image elastic bands to 0.06, at the one k-point (¼, ¼, ¼) and without the program's default test that a top has only one unstable direction. Its energies are single points with a search for lower electronic states, on a shifted 2×2×2 mesh, with a smooth cutoff centred on 540 eV, and are extrapolated to no smearing. PBEsol and RPBE have the same structures, scaled to the host's volume in that functional, with no relaxation or search of their own, so a very low barrier can come out negative. They start from r²SCAN's state, or for a foreign guest from V to Ni afresh, with a moment on it.", "search": "The learned potential PET-MAD-S 1.6 tried 24 random vacancies, each with up to three of its nearest like atoms. 20 stayed open at both ends of a hop with a barrier, and each took its easiest such hop. r²SCAN ran 12 of them for the host's own atom, and these are among those that it confirmed. So they aren't a fair sample of all its sites, and probably favour that atom over a guest. A guest starts from that atom's band. The potential also relaxed three bowed paths for it, and r²SCAN ran the lowest that went another way, if that was about as low. Other neighbours' hops, and the vacancy's way back round the guest, weren't tried.", "definitions": "The substitution energy is that of exchanging a host atom for the guest, with both elements as reservoirs. It and the binding count from any lower state to which the host relaxed once its atom was put back (host_settled_by_eV). A vacancy's formation energy is against its own element too. The binding is positive where the guest makes the vacancy cheaper to form. The barrier is the path's top over its start. The activation over the host's own atom is the guest's barrier, less that atom's on the same hop and less the binding. An element's reference is its crystal, relaxed in each functional: rhombohedral Sb; hexagonal close-packed Ti. A rate is (kT/h) exp(−barrier/kT), with that prefactor assumed, for a guest that is already at the start. It ignores the hop back, and so is no rate of diffusion. Neighbours lie within 0.45 Å of the sum of the two covalent radii. Charges and volumes are Bader's, and are null where the program warned of unstable basins at or beside the guest, and for Be, whose charges proved erratic. Moments are Hirshfeld's, and in a host that is otherwise no magnet a small one on the cell alone may be an artefact. atoms_near lists those within 3.6 Å of the guest, by their x, y and z from it in Å. band is at the one k-point, and gives each image's distance of the guest from its start in Å, and its energy in eV. Of the other bands, an unfinished one was usually stopped as too high, so its top is no saddle, and one to no well ends under 0.05 eV below its top. band's_warnings are the program's own codes. estimated_change_at_a_relaxed_volume_eV comes from the pressures and the bulk modulus, and isn't included in any value.", "lab_check": "This sort of host hasn't been checked. In metallic glasses, changes between guests in the main method's mean activation over the host's own atom missed those in measured activation energies of diffusion by 105% of their size.", "known_errors": "Sites differ, and one guest's barriers in one host scatter by a median 60% of their mean. A missed path leaves a barrier too high. Twice as many bowed paths from another seed moved 48 barriers by a mean of 0.000 eV (0.0% of their mean size). Going from the one k-point to the mesh moved 1309 barriers of voids and vacancies by a mean of 0.05 eV (5% of their mean size), and a 3×3×3 mesh then moved 16 voids' barriers by a mean of 0.02 eV (1% of their mean size). VASP's r²SCAN, on the same structures, differed from 23 barriers by a mean of 0.005 eV (0.5% of their mean size). The test of a top's order left 13 voids' barriers unchanged, 12 of them in metallic glasses. Three more, in trial cells of nitrides, gave no comparison, as the repeat found a lower start. No larger cell was tried.", "the_host": {"cells": "3 periodic cells with no surface, chosen from four or five for a low energy and no strong Bragg peak, though so small a cell can be partly ordered or demixed. Learned potentials quenched them from the melt (NEP89, under 1 GPa, at about 400 K/ps; PET-MAD-S 1.6 at about 700 K/ps), with springs to keep hot anions from pairing. The learned PET-MAD-S 1.6 annealed each briefly and kept whichever of 400 or more local disturbances, swaps of unlike atoms among them, lowered it, and r²SCAN relaxed it to about zero stress. Such a glass can still settle further, and a deposited film can be more porous, less pure or crystalline.", "atoms_in_a_cell": {"N": 40, "O": 24, "Ti": 56}, "in_r²SCAN_without_spin": {"density_g_cm3": 4.66, "one_cell's_rough_bulk_modulus_GPa": 180, "states_at_the_Fermi_level_per_eV_and_atom": 0.39, "mean_Bader_charges_e": {"N": -1.72, "O": -1.32, "Ti": 1.79}}}, "over_the_hops": {"on_Ti_sites": {"substitution_energy_eV": {"count": 4, "mean": {"r²SCAN": 5.98, "PBEsol": 5.8, "RPBE": 5.46}, "r²SCAN's_range": [5.37, 6.38], "r²SCAN's_standard_error": 0.22, "methods'_agreement_beyond_0.05_eV": {"on_each_member's_sign": {"agree": 4, "disagree": 0}, "on_each_pair's_order": {"agree": 4, "disagree": 1, "too_close_to_tell": 1}}}, "activation_over_the_host's_own_atom_eV": {"count": 1, "mean": {"r²SCAN": -1.43, "PBEsol": -1.72, "RPBE": -1.48}, "methods'_agreement_beyond_0.05_eV": {"on_each_member's_sign": {"agree": 1, "disagree": 0}}}}}, "hops": [{"hop": 1, "cell": 1, "between_sites_of": "Ti", "no_binding": "The guest's places with and without the vacancy are 2.4 Å apart, so the difference between two sites would count as binding.", "doubts": ["At the start, the guest lies over 1 Å from its place in the hop of the host's own atom."], "substitution_energy_eV": {"r²SCAN": 5.37, "PBEsol": 4.98, "RPBE": 4.84}, "barrier_of_the_host's_own_atom_eV": {"r²SCAN": 1.15, "PBEsol": 1.36, "RPBE": 1.15}, "vacancy's_formation_energy_with_no_guest_eV": {"r²SCAN": 2.46, "PBEsol": 2.42, "RPBE": 1.74}, "in_r²SCAN": {"with_no_vacancy": {"distance_from_the_site_Å": 0.3, "neighbours": {"N": {"count": 2, "shortest_Å": 2.11, "mean_Å": 2.13}, "O": {"count": 1, "shortest_Å": 2.47, "mean_Å": 2.47}, "Ti": {"count": 9, "shortest_Å": 2.82, "mean_Å": 3.11}}, "charge_e": 0.87, "volume_Å³": 19.4, "moment_μB": 0.0, "cell's_moment_μB": 0.9}, "at_the_start": {"neighbours": {"N": {"count": 1, "shortest_Å": 2.25, "mean_Å": 2.25}, "Ti": {"count": 4, "shortest_Å": 2.67, "mean_Å": 2.81}}, "charge_e": 0.13, "volume_Å³": 26.4, "moment_μB": 0.0, "cell's_moment_μB": 0.5, "atoms_near": "N -0.46 -1.79 -1.28; O 1.07 1.47 1.87; O -1.29 2.19 0.83; Ti -2.15 1.39 -0.78; Ti 0.14 -2.64 0.43; Ti -0.28 -0.41 -2.72; O 2.87 0.25 0.02; O 0.08 -1.47 2.50; Ti -2.42 -1.70 -0.95; N -1.99 -2.27 1.05; N -2.33 -0.06 -2.39; O 0.96 3.23 -1.14; N 1.81 -0.72 -2.97"}, "at_the_top": {"neighbours": {"N": {"count": 1, "shortest_Å": 2.3, "mean_Å": 2.3}, "O": {"count": 1, "shortest_Å": 2.11, "mean_Å": 2.11}, "Ti": {"count": 4, "shortest_Å": 2.79, "mean_Å": 3.03}}, "charge_e": 0.79, "volume_Å³": 23.4, "moment_μB": 0.0, "cell's_moment_μB": 0.7, "atoms_near": "O -1.60 1.21 0.67; N -0.65 -1.95 -1.02; O 0.99 1.22 1.99; O 2.65 -0.29 0.04; Ti -2.47 0.82 -1.01; Ti -0.49 -0.98 -2.70; Ti -0.13 -2.95 0.54; O 0.78 2.74 -1.14; O -0.12 -2.00 2.41; Ti 2.89 0.87 1.61; N 1.58 -1.22 -2.89; Ti -0.24 2.35 -2.69; N -2.54 -0.62 -2.46"}, "moving_most_across_the_top": "N, 2.3 Å from the guest", "at_the_end": {"neighbours": {"N": {"count": 1, "shortest_Å": 2.15, "mean_Å": 2.15}, "O": {"count": 2, "shortest_Å": 2.05, "mean_Å": 2.26}, "Ti": {"count": 4, "shortest_Å": 2.74, "mean_Å": 3.01}}, "charge_e": 1.12, "volume_Å³": 19.8, "moment_μB": 0.0}, "jump_Å": 1.25, "neighbours_left_behind": 2, "other_atoms_that_moved_over_1_Å": ["N 1.4"], "band": [[0.0, 0.0], [0.1, 0.07], [0.3, 0.2], [0.4, 0.35], [0.5, 0.64], [0.6, 0.84], [0.7, 0.77], [0.8, 0.71], [1.0, 0.63], [1.2, 0.59], [1.2, 0.57]], "other_bands'_tops_eV": ["1.47"], "moved_with_spin": false, "rise_in_the_cell's_pressure_from_start_to_top_GPa": 0.23, "estimated_change_at_a_relaxed_volume_eV": {"barrier": -0.02}}}, {"hop": 2, "cell": 1, "between_sites_of": "Ti", "substitution_energy_eV": {"r²SCAN": 6.38, "PBEsol": 6.03, "RPBE": 5.88}, "activation_over_the_host's_own_atom_eV": {"r²SCAN": -1.43, "PBEsol": -1.72, "RPBE": -1.48}, "barrier_of_the_host's_own_atom_eV": {"r²SCAN": 0.71, "PBEsol": 0.8, "RPBE": 0.75}, "vacancy's_formation_energy_with_no_guest_eV": {"r²SCAN": 2.74, "PBEsol": 3.13, "RPBE": 2.19}, "in_r²SCAN": {"with_no_vacancy": {"distance_from_the_site_Å": 0.4, "neighbours": {"N": {"count": 3, "shortest_Å": 2.16, "mean_Å": 2.3}, "Ti": {"count": 10, "shortest_Å": 2.61, "mean_Å": 3.05}}, "charge_e": 0.71, "volume_Å³": 17.5, "moment_μB": 0.0, "cell's_moment_μB": 0.5}, "at_the_start": {"neighbours": {"N": {"count": 4, "shortest_Å": 2.09, "mean_Å": 2.23}, "Ti": {"count": 6, "shortest_Å": 2.79, "mean_Å": 3.0}}, "charge_e": 1.35, "volume_Å³": 17.0, "moment_μB": 0.0, "cell's_moment_μB": 0.7, "atoms_near": "N -0.15 -2.00 -0.56; N 1.92 -0.06 -0.82; N -1.88 0.13 -1.13; N -0.33 2.42 0.64; Ti -1.60 2.08 -0.97; N 1.87 0.26 2.13; Ti -2.32 -1.66 -0.52; Ti 2.00 -2.05 -0.62; Ti 0.05 0.03 2.96; N -1.87 0.11 2.39; Ti 1.25 2.83 -0.77; N 0.11 -2.03 2.51; Ti 3.20 0.17 0.57; Ti -1.70 2.08 2.18; O -0.32 2.65 -2.25; Ti -0.21 -3.41 0.91; Ti 1.36 2.60 2.04"}, "at_the_top": {"neighbours": {"N": {"count": 3, "shortest_Å": 2.07, "mean_Å": 2.17}, "Ti": {"count": 6, "shortest_Å": 2.79, "mean_Å": 2.98}}, "charge_e": 1.05, "volume_Å³": 19.4, "moment_μB": 0.0, "cell's_moment_μB": 0.7, "atoms_near": "N -0.39 -2.02 -0.22; N 1.85 -0.38 -0.99; N -2.14 0.10 -0.83; N -0.57 2.44 0.96; Ti -1.82 2.02 -0.63; Ti 1.78 -2.23 -0.23; Ti 2.80 0.09 0.71; N 1.68 0.26 2.48; Ti -2.51 -1.66 -0.15; Ti 0.98 2.85 -0.44; Ti -0.13 0.02 3.28; N -2.02 0.08 2.62; O -0.58 2.69 -1.94; N 0.00 -1.58 -3.04; N -0.09 -2.03 2.86; O 2.62 2.26 0.81"}, "moving_most_across_the_top": "the guest", "at_the_end": {"neighbours": {"N": {"count": 4, "shortest_Å": 2.11, "mean_Å": 2.16}, "Ti": {"count": 6, "shortest_Å": 2.97, "mean_Å": 3.12}}, "charge_e": 1.62, "volume_Å³": 18.7, "moment_μB": 0.0, "cell's_moment_μB": 0.6}, "jump_Å": 1.9, "neighbours_left_behind": 3, "other_atoms_that_moved_over_1_Å": [], "band": [[0.0, 0.0], [0.2, 0.04], [0.4, 0.08], [0.7, -0.08], [1.1, -0.06], [1.5, -0.21], [1.7, -0.64], [1.8, -0.94], [1.9, -0.97]], "moved_with_spin": false, "rise_in_the_cell's_pressure_from_start_to_top_GPa": 0.04, "estimated_change_at_a_relaxed_volume_eV": {"barrier": 0.0}}, "notes_on_the_results": {"doubts": ["At the end, a host atom lies over 1 Å from its place in the hop of the host's own atom."]}}, {"hop": 3, "cell": 2, "between_sites_of": "Ti", "no_barrier": "From both sites the guest relaxed to within 1 Å of one place, so it makes no hop between them.", "substitution_energy_eV": {"r²SCAN": 6.09, "PBEsol": 5.78, "RPBE": 5.52}, "barrier_of_the_host's_own_atom_eV": {"r²SCAN": 0.88, "PBEsol": 0.92, "RPBE": 0.84}, "vacancy's_formation_energy_with_no_guest_eV": {"r²SCAN": 2.26, "PBEsol": 2.71, "RPBE": 1.71}, "in_r²SCAN": {"with_no_vacancy": {"distance_from_the_site_Å": 0.7, "neighbours": {"N": {"count": 3, "shortest_Å": 2.14, "mean_Å": 2.25}, "Ti": {"count": 9, "shortest_Å": 2.68, "mean_Å": 2.99}}, "charge_e": 0.56, "volume_Å³": 18.9, "moment_μB": 0.0}, "at_the_start": {"neighbours": {"N": {"count": 3, "shortest_Å": 2.09, "mean_Å": 2.19}, "Ti": {"count": 6, "shortest_Å": 2.8, "mean_Å": 2.95}}, "charge_e": 0.84, "volume_Å³": 19.6, "moment_μB": 0.0, "atoms_near": "N 1.78 -1.09 0.01; N -0.52 -1.32 1.63; N 1.09 0.89 -1.83; N -2.76 0.04 0.24; Ti 0.10 2.65 -0.90; Ti -2.04 -0.09 1.99; Ti 1.70 -1.01 -2.07; Ti -0.60 0.67 -2.86; Ti 1.18 -2.37 1.41; O -1.33 -2.59 -0.81; N 1.51 1.25 2.48; Ti -0.27 2.35 2.18; N -2.09 -0.58 -2.49; N -1.54 2.23 -2.09; Ti 0.70 -0.33 3.35; O -1.29 3.13 0.65; Ti -3.02 -1.63 -0.77; Ti -2.99 1.03 -1.57; O 2.00 2.94 -0.46"}}}, {"hop": 4, "cell": 3, "between_sites_of": "Ti", "left_the_site": "With no vacancy beside it, the guest slid 1.1 Å off the site.", "no_binding": "The guest's places with and without the vacancy are 1.6 Å apart, so the difference between two sites might count as binding.", "doubts": ["Some of these results are doubtful; see the notes after them."], "substitution_energy_eV": {"r²SCAN": 6.1, "PBEsol": 6.39, "RPBE": 5.61}, "barrier_of_the_host's_own_atom_eV": {"r²SCAN": 0.94, "PBEsol": 1.1, "RPBE": 1.04}, "vacancy's_formation_energy_with_no_guest_eV": {"r²SCAN": 1.98, "PBEsol": 2.32, "RPBE": 1.37}, "in_r²SCAN": {"with_no_vacancy": {"distance_from_the_site_Å": 1.1, "neighbours": {"N": {"count": 1, "shortest_Å": 2.19, "mean_Å": 2.19}, "Ti": {"count": 10, "shortest_Å": 2.49, "mean_Å": 2.9}}, "charge_e": -0.6, "volume_Å³": 22.6, "moment_μB": 0.0, "cell's_moment_μB": 2.6}, "at_the_start": {"neighbours": {"N": {"count": 3, "shortest_Å": 1.98, "mean_Å": 2.03}, "Ti": {"count": 7, "shortest_Å": 2.67, "mean_Å": 2.96}}, "charge_e": 1.58, "volume_Å³": 14.9, "moment_μB": 0.0, "cell's_moment_μB": 0.9, "atoms_near": "N 1.86 -0.10 -0.66; N -1.83 -0.13 -0.86; N 0.29 -1.79 1.05; N 0.45 2.45 -0.61; Ti -0.32 2.27 1.36; N 1.51 1.43 1.86; Ti -1.44 2.06 -1.53; Ti 2.27 -1.86 0.26; Ti -2.08 -2.11 -0.34; Ti -2.71 0.50 1.16; N -1.14 0.82 2.66; Ti 2.29 1.96 0.02; O -2.13 2.21 0.35; Ti -1.09 -1.37 2.66; O -0.62 1.00 -3.07; O -0.90 -2.64 -1.89; N -2.66 -1.55 1.52"}, "at_the_top": {"neighbours": {"N": {"count": 3, "shortest_Å": 2.05, "mean_Å": 2.1}, "Ti": {"count": 7, "shortest_Å": 2.77, "mean_Å": 2.99}}, "charge_e": 1.29, "volume_Å³": 17.2, "moment_μB": 0.0, "cell's_moment_μB": 1.0, "atoms_near": "N 2.03 0.00 -0.33; N -1.98 -0.05 -0.66; N 0.33 -1.74 1.27; N 0.45 2.50 -0.45; Ti -0.34 2.30 1.51; Ti -1.49 2.08 -1.35; N 1.48 1.50 2.03; Ti 2.25 -1.82 0.45; Ti -2.14 -2.06 -0.19; Ti -2.69 0.54 1.27; Ti 2.27 2.02 0.21; N -1.14 0.85 2.79; O -0.66 1.04 -2.91; O -2.16 2.30 0.52; O -0.96 -2.57 -1.74; Ti -1.07 -1.32 2.79; N -2.65 -1.50 1.67"}, "moving_most_across_the_top": "N, 2.1 Å from the guest", "at_the_end": {"neighbours": {"N": {"count": 2, "shortest_Å": 2.08, "mean_Å": 2.09}, "O": {"count": 1, "shortest_Å": 2.15, "mean_Å": 2.15}, "Ti": {"count": 5, "shortest_Å": 2.96, "mean_Å": 3.09}}, "charge_e": 1.71, "volume_Å³": 16.1, "moment_μB": 0.0, "cell's_moment_μB": 0.8}, "jump_Å": 1.63, "neighbours_left_behind": 5, "other_atoms_that_moved_over_1_Å": [], "band": [[0.0, 0.0], [0.2, 0.08], [0.4, -0.17], [0.8, -0.04], [1.2, -0.3], [1.4, -0.63], [1.4, -0.77], [1.6, -0.52], [1.6, -0.3]], "band's_warnings": ["neb_end_point"], "moved_with_spin": false, "rise_in_the_cell's_pressure_from_start_to_top_GPa": 0.25, "estimated_change_at_a_relaxed_volume_eV": {"barrier": -0.01}}, "notes_on_the_results": {"doubts": ["Between its ends the band dips 0.5 eV below both, so the barrier isn't that of leaving the lowest state on the way."]}}], "run_times": ["r²SCAN relaxations and elastic bands in our DFT code, for a hop into a vacancy, 4 runs (119 atoms): 23 to 35 s each on one H200.", "searches for lower electronic states, and single points in r²SCAN, PBEsol and RPBE, in our DFT code, 7 runs (119 to 120 atoms): 40 to 218 s each on one H200.", "a search for paths on the learned potential PET-MAD-S 1.6, 4 runs (119 atoms): 35 to 755 s each on 4 vCPUs (Intel Xeon).", "r²SCAN relaxations and elastic bands in our DFT code, for a hop into a vacancy, 4 runs (119 atoms): 17 to 76 s each on one H100.", "searches for lower electronic states, and single points in r²SCAN, PBEsol and RPBE, in our DFT code, 8 runs (119 to 120 atoms): 36 to 280 s each on one H100.", "r²SCAN relaxations in our DFT code, of a guest on the host's site, 4 runs (120 atoms): 175 to 303 s each on 8 vCPUs (AMD EPYC 9755).", "r²SCAN relaxation of an element's crystal in our DFT code, 2 runs (2 atoms): 15 to 23 s each on 8 vCPUs (AMD EPYC, AMD EPYC 9755).", "PBEsol relaxation of an element's crystal in our DFT code, 2 runs (2 atoms): 12 to 16 s each on 8 vCPUs (AMD EPYC, AMD EPYC 9755).", "RPBE relaxation of an element's crystal in our DFT code, 2 runs (2 atoms): 12 to 16 s each on 8 vCPUs (AMD EPYC, AMD EPYC 9755)."]}